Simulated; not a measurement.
{"series": "Fluorite oxides with 4 Sc on cation sites and 4 Nb on cation sites, in a cell of 32 formula units, stress-free", "what_changes": "the host", "about": "These values are gathered from the members' own records, and the series may have further members that aren't given here. A pair of members is compared in the methods that have both. The methods disagree on it if two put it in opposite orders, each by more than any stated margin, and it's otherwise too close to tell if one is within that margin. Signs are counted likewise. A percentage is null where the mean size is within the margin. Agreement between methods doesn't show that they're right.", "quantities": [{"quantity": "the monoclinic (P2₁/c) phase's energy over the polar phase's, in meV per formula unit", "methods_and_checks": ["DFT, from structures that the learned potential PET-MAD proposed. Each semilocal functional has its own relaxations, and any other method is a single point on those of r²SCAN+rVV10. The nearest checks against measurements follow, for r²SCAN+rVV10. The tetragonal phase's energy over the monoclinic's at 0 K, against the heats of that change in hot HfO2 and ZrO2: 28% too high on 2 values (mark 30%); the change is 98% off. This missed our marks. Whether the dopants with which one lab found a high remanent polarisation (Y, La, Sr, Ba, Nd, Sm and Er) favour polar over monoclinic HfO2, at 6.25%, more than those with a low one (Al, Ga, In, Mg, Co and Ni): 42 of 42 pairs go the right way. This met our marks. The order within either group wasn't tested. Which way HfO2's phases move with more Y, Sr, Ba, Mg or Ce, against experiment: 5 of 6 go the right way. This met our marks. The wrong one is Mg's."], "members": [{"member": "Hf0.5Zr0.5O2", "r²SCAN+rVV10": -39.2, "r²SCAN": -55.0, "PBEsol": -56.9, "LDA": -45.8, "HSE06": -64.9}, {"member": "HfO2", "r²SCAN+rVV10": -43.2, "r²SCAN": -59.6, "PBEsol": -60.1, "LDA": -49.7, "HSE06": -67.8}, {"member": "ZrO2", "r²SCAN+rVV10": -34.9, "r²SCAN": -50.1, "PBEsol": -53.4, "LDA": -41.5, "HSE06": -61.0}], "agreement": {"margin": 2.0, "all methods": {"on_each_member's_sign": {"agree": 3, "disagree": 0}, "on_each_pair's_order": {"agree": 3, "disagree": 0}}, "r²SCAN against r²SCAN+rVV10": {"on_each_member's_sign": {"agree": 3, "disagree": 0}, "on_each_pair's_order": {"agree": 3, "disagree": 0}, "mean_difference": -15.8, "mean_absolute_difference_as_percent_of_the_mean_size": 40.4, "mean_absolute_difference_in_changes_between_members_as_percent_of_their_mean_size": 14.5}, "PBEsol against r²SCAN+rVV10": {"on_each_member's_sign": {"agree": 3, "disagree": 0}, "on_each_pair's_order": {"agree": 3, "disagree": 0}, "mean_difference": -17.7, "mean_absolute_difference_as_percent_of_the_mean_size": 45.3, "mean_absolute_difference_in_changes_between_members_as_percent_of_their_mean_size": 19.3}, "LDA against r²SCAN+rVV10": {"on_each_member's_sign": {"agree": 3, "disagree": 0}, "on_each_pair's_order": {"agree": 3, "disagree": 0}, "mean_difference": -6.57, "mean_absolute_difference_as_percent_of_the_mean_size": 16.8, "mean_absolute_difference_in_changes_between_members_as_percent_of_their_mean_size": 1.2}, "HSE06 against r²SCAN+rVV10": {"on_each_member's_sign": {"agree": 3, "disagree": 0}, "on_each_pair's_order": {"agree": 3, "disagree": 0}, "mean_difference": -25.5, "mean_absolute_difference_as_percent_of_the_mean_size": 65.1, "mean_absolute_difference_in_changes_between_members_as_percent_of_their_mean_size": 18.1}}}, {"quantity": "the tetragonal (P4₂/nmc) phase's energy over the polar phase's, in meV per formula unit", "methods_and_checks": ["DFT, from structures that the learned potential PET-MAD proposed. Each semilocal functional has its own relaxations, and any other method is a single point on those of r²SCAN+rVV10. The nearest checks against measurements follow, for r²SCAN+rVV10. The tetragonal phase's energy over the monoclinic's at 0 K, against the heats of that change in hot HfO2 and ZrO2: 28% too high on 2 values (mark 30%); the change is 98% off. This missed our marks. Whether the dopants with which one lab found a high remanent polarisation (Y, La, Sr, Ba, Nd, Sm and Er) favour polar over monoclinic HfO2, at 6.25%, more than those with a low one (Al, Ga, In, Mg, Co and Ni): 42 of 42 pairs go the right way. This met our marks. The order within either group wasn't tested. Which way HfO2's phases move with more Y, Sr, Ba, Mg or Ce, against experiment: 5 of 6 go the right way. This met our marks. The wrong one is Mg's."], "members": [{"member": "Hf0.5Zr0.5O2", "r²SCAN+rVV10": 42.1, "r²SCAN": 40.6, "PBEsol": 41.2, "LDA": 30.5, "HSE06": 38.0}, {"member": "HfO2", "r²SCAN+rVV10": 59.0, "r²SCAN": 55.5, "PBEsol": 54.7, "LDA": 56.8, "HSE06": 49.1}, {"member": "ZrO2", "r²SCAN+rVV10": 24.1, "r²SCAN": 24.2, "PBEsol": 25.5, "LDA": 11.5, "HSE06": 24.9}], "agreement": {"margin": 2.0, "all methods": {"on_each_member's_sign": {"agree": 3, "disagree": 0}, "on_each_pair's_order": {"agree": 3, "disagree": 0}}, "r²SCAN against r²SCAN+rVV10": {"on_each_member's_sign": {"agree": 3, "disagree": 0}, "on_each_pair's_order": {"agree": 3, "disagree": 0}, "mean_difference": -1.63, "mean_absolute_difference_as_percent_of_the_mean_size": 4.1, "mean_absolute_difference_in_changes_between_members_as_percent_of_their_mean_size": 10.3}, "PBEsol against r²SCAN+rVV10": {"on_each_member's_sign": {"agree": 3, "disagree": 0}, "on_each_pair's_order": {"agree": 3, "disagree": 0}, "mean_difference": -1.27, "mean_absolute_difference_as_percent_of_the_mean_size": 5.3, "mean_absolute_difference_in_changes_between_members_as_percent_of_their_mean_size": 16.3}, "LDA against r²SCAN+rVV10": {"on_each_member's_sign": {"agree": 3, "disagree": 0}, "on_each_pair's_order": {"agree": 3, "disagree": 0}, "mean_difference": -8.8, "mean_absolute_difference_as_percent_of_the_mean_size": 21.1, "mean_absolute_difference_in_changes_between_members_as_percent_of_their_mean_size": 29.8}, "HSE06 against r²SCAN+rVV10": {"on_each_member's_sign": {"agree": 3, "disagree": 0}, "on_each_pair's_order": {"agree": 3, "disagree": 0}, "mean_difference": -4.4, "mean_absolute_difference_as_percent_of_the_mean_size": 11.8, "mean_absolute_difference_in_changes_between_members_as_percent_of_their_mean_size": 30.7}}}, {"quantity": "the polar phase's gap, in eV", "methods_and_checks": ["DFT, from structures that the learned potential PET-MAD proposed. Each semilocal functional has its own relaxations, and any other method is a single point on those of r²SCAN+rVV10. The gap counts a defect's level. The nearest checks against measurements follow. The HSE06 gap, against a film of Hf0.5Zr0.5O2: 6% too high on 1 value (mark 10%). This met our marks."], "members": [{"member": "Hf0.5Zr0.5O2", "r²SCAN+rVV10": 3.45, "r²SCAN": 3.47, "PBEsol": 3.04, "LDA": 3.04, "HSE06": 4.54}, {"member": "HfO2", "r²SCAN+rVV10": 3.43, "r²SCAN": 3.45, "PBEsol": 3.03, "LDA": 3.03, "HSE06": 4.53}, {"member": "ZrO2", "r²SCAN+rVV10": 3.47, "r²SCAN": 3.5, "PBEsol": 3.06, "LDA": 3.06, "HSE06": 4.56}], "agreement": {"margin": 0.03, "all methods": {"on_each_member's_sign": {"agree": 3, "disagree": 0}, "on_each_pair's_order": {"agree": 0, "disagree": 0, "too_close_to_tell": 3}}, "r²SCAN against r²SCAN+rVV10": {"on_each_member's_sign": {"agree": 3, "disagree": 0}, "on_each_pair's_order": {"agree": 1, "disagree": 0, "too_close_to_tell": 2}, "mean_difference": 0.0233, "mean_absolute_difference_as_percent_of_the_mean_size": 0.7, "mean_absolute_difference_in_changes_between_members_as_percent_of_their_mean_size": null}, "PBEsol against r²SCAN+rVV10": {"on_each_member's_sign": {"agree": 3, "disagree": 0}, "on_each_pair's_order": {"agree": 0, "disagree": 0, "too_close_to_tell": 3}, "mean_difference": -0.407, "mean_absolute_difference_as_percent_of_the_mean_size": 11.8, "mean_absolute_difference_in_changes_between_members_as_percent_of_their_mean_size": null}, "LDA against r²SCAN+rVV10": {"on_each_member's_sign": {"agree": 3, "disagree": 0}, "on_each_pair's_order": {"agree": 0, "disagree": 0, "too_close_to_tell": 3}, "mean_difference": -0.407, "mean_absolute_difference_as_percent_of_the_mean_size": 11.8, "mean_absolute_difference_in_changes_between_members_as_percent_of_their_mean_size": null}, "HSE06 against r²SCAN+rVV10": {"on_each_member's_sign": {"agree": 3, "disagree": 0}, "on_each_pair's_order": {"agree": 0, "disagree": 0, "too_close_to_tell": 3}, "mean_difference": 1.09, "mean_absolute_difference_as_percent_of_the_mean_size": 31.7, "mean_absolute_difference_in_changes_between_members_as_percent_of_their_mean_size": null}}}, {"quantity": "the barrier to uniform reversal by the tetragonal structure, in meV per formula unit", "methods_and_checks": ["DFT, from structures that the learned potential PET-MAD proposed. Each semilocal functional has its own relaxations, and any other method is a single point on those of r²SCAN+rVV10. A barrier is its top over the starting state, so it leaves out the larger climb from any lower structure on the way. Barriers have no measured values. The nearest checks against measurements follow, for r²SCAN+rVV10. The steepest slope of a uniform reversal's energy against its polarisation, on the route where it's least, against the coercive fields along c of (111) HfO2 films with Ce, Y or Zr: 7.7 times as large on 5 values (mark 50%). This missed our marks. Films switch by nuclei and moving walls."], "members": [{"member": "Hf0.5Zr0.5O2", "note": "Its own record lists a doubt. In LDA the band by the tetragonal structure settled on another way than in r²SCAN+rVV10, so its top (59.1 meV per formula unit) isn't counted as this route's barrier.", "r²SCAN+rVV10": 53.7, "r²SCAN": 52.0, "PBEsol": 52.7, "HSE06": 48.0}, {"member": "HfO2", "r²SCAN+rVV10": 74.3, "r²SCAN": 70.2, "PBEsol": 71.2, "LDA": 74.5, "HSE06": 65.5}, {"member": "ZrO2", "note": "Its own record lists a doubt. In LDA the band by the tetragonal structure settled on another way than in r²SCAN+rVV10, so its top (44.3 meV per formula unit) isn't counted as this route's barrier.", "r²SCAN+rVV10": 39.2, "r²SCAN": 37.2, "PBEsol": 40.1, "HSE06": 35.9}], "agreement": {"margin": 2.0, "all methods": {"on_each_member's_sign": {"agree": 3, "disagree": 0}, "on_each_pair's_order": {"agree": 3, "disagree": 0}}, "r²SCAN against r²SCAN+rVV10": {"on_each_member's_sign": {"agree": 3, "disagree": 0}, "on_each_pair's_order": {"agree": 3, "disagree": 0}, "mean_difference": -2.6, "mean_absolute_difference_as_percent_of_the_mean_size": 4.7, "mean_absolute_difference_in_changes_between_members_as_percent_of_their_mean_size": 6.8}, "PBEsol against r²SCAN+rVV10": {"on_each_member's_sign": {"agree": 3, "disagree": 0}, "on_each_pair's_order": {"agree": 3, "disagree": 0}, "mean_difference": -1.07, "mean_absolute_difference_as_percent_of_the_mean_size": 3.0, "mean_absolute_difference_in_changes_between_members_as_percent_of_their_mean_size": 11.4}, "HSE06 against r²SCAN+rVV10": {"on_each_member's_sign": {"agree": 3, "disagree": 0}, "on_each_pair's_order": {"agree": 3, "disagree": 0}, "mean_difference": -5.93, "mean_absolute_difference_as_percent_of_the_mean_size": 10.6, "mean_absolute_difference_in_changes_between_members_as_percent_of_their_mean_size": 15.7}}}, {"quantity": "the barrier to uniform reversal across the cation planes, in meV per formula unit", "methods_and_checks": ["DFT, from structures that the learned potential PET-MAD proposed. Each semilocal functional has its own relaxations, and any other method is a single point on those of r²SCAN+rVV10. A barrier is its top over the starting state, so it leaves out the larger climb from any lower structure on the way. Barriers have no measured values. The nearest checks against measurements follow, for r²SCAN+rVV10. The steepest slope of a uniform reversal's energy against its polarisation, on the route where it's least, against the coercive fields along c of (111) HfO2 films with Ce, Y or Zr: 7.7 times as large on 5 values (mark 50%). This missed our marks. Films switch by nuclei and moving walls."], "members": [{"member": "Hf0.5Zr0.5O2", "r²SCAN+rVV10": 132.4, "r²SCAN": 143.8, "PBEsol": 133.9, "LDA": 131.8, "HSE06": 160.5}, {"member": "HfO2", "r²SCAN+rVV10": 147.6, "r²SCAN": 159.0, "PBEsol": 147.7, "LDA": 146.1, "HSE06": 174.1}, {"member": "ZrO2", "r²SCAN+rVV10": 119.0, "r²SCAN": 130.4, "PBEsol": 121.9, "LDA": 119.5, "HSE06": 149.2}], "agreement": {"margin": 2.0, "all methods": {"on_each_member's_sign": {"agree": 3, "disagree": 0}, "on_each_pair's_order": {"agree": 3, "disagree": 0}}, "r²SCAN against r²SCAN+rVV10": {"on_each_member's_sign": {"agree": 3, "disagree": 0}, "on_each_pair's_order": {"agree": 3, "disagree": 0}, "mean_difference": 11.4, "mean_absolute_difference_as_percent_of_the_mean_size": 8.6, "mean_absolute_difference_in_changes_between_members_as_percent_of_their_mean_size": 0.0}, "PBEsol against r²SCAN+rVV10": {"on_each_member's_sign": {"agree": 3, "disagree": 0}, "on_each_pair's_order": {"agree": 3, "disagree": 0}, "mean_difference": 1.5, "mean_absolute_difference_as_percent_of_the_mean_size": 1.1, "mean_absolute_difference_in_changes_between_members_as_percent_of_their_mean_size": 9.8}, "LDA against r²SCAN+rVV10": {"on_each_member's_sign": {"agree": 3, "disagree": 0}, "on_each_pair's_order": {"agree": 3, "disagree": 0}, "mean_difference": -0.533, "mean_absolute_difference_as_percent_of_the_mean_size": 0.7, "mean_absolute_difference_in_changes_between_members_as_percent_of_their_mean_size": 7.0}, "HSE06 against r²SCAN+rVV10": {"on_each_member's_sign": {"agree": 3, "disagree": 0}, "on_each_pair's_order": {"agree": 3, "disagree": 0}, "mean_difference": 28.3, "mean_absolute_difference_as_percent_of_the_mean_size": 21.3, "mean_absolute_difference_in_changes_between_members_as_percent_of_their_mean_size": 12.9}}}, {"quantity": "the barrier on the lowest free path found, in meV per formula unit", "methods_and_checks": ["DFT, from structures that the learned potential PET-MAD proposed. Each semilocal functional has its own relaxations, and any other method is a single point on those of r²SCAN+rVV10. A barrier is its top over the starting state, so it leaves out the larger climb from any lower structure on the way. On a free path the rows of atoms needn't reverse in step, so its barrier depends on the cell's size. The main method is r²SCAN+rVV10. The other methods have only the saddle that is highest in the main one. Barriers have no measured values. The nearest checks against measurements follow, for r²SCAN+rVV10. The steepest slope of a uniform reversal's energy against its polarisation, on the route where it's least, against the coercive fields along c of (111) HfO2 films with Ce, Y or Zr: 7.7 times as large on 5 values (mark 50%). This missed our marks. Films switch by nuclei and moving walls."], "members": [{"member": "Hf0.5Zr0.5O2", "r²SCAN+rVV10": 48.6, "r²SCAN": 44.4, "PBEsol": 46.8, "LDA": 48.5, "HSE06": 41.1}, {"member": "HfO2", "r²SCAN+rVV10": 51.7, "PBEsol": 51.2, "LDA": 51.4}, {"member": "ZrO2", "r²SCAN+rVV10": 34.8, "r²SCAN": 31.2, "PBEsol": 35.2, "LDA": 35.2, "HSE06": 30.1}]}, {"quantity": "the polarisation that reverses by the tetragonal structure, in μC/cm²", "methods_and_checks": ["DFT, from structures that the learned potential PET-MAD proposed. Each semilocal functional has its own relaxations, and any other method is a single point on those of r²SCAN+rVV10. The nearest checks against measurements follow, for r²SCAN+rVV10. The polarisation by the tetragonal route, against spontaneous ones inferred from Y-doped HfO2 films: 12% off on 3 values (mark 20%). This met our marks. That polarisation, against √3 times the remanent one of (111) HfO2 films with Ce, Y or Zr: 2.1 times as large on 5 values (mark 20%); the changes are 46% off; 2 of 2 go the right way. This missed our marks. A remanent value counts only the part of a film that is polar and switches."], "members": [{"member": "Hf0.5Zr0.5O2", "r²SCAN+rVV10": 55.1, "r²SCAN": 52.5, "PBEsol": 55.6, "LDA": 58.2}, {"member": "HfO2", "r²SCAN+rVV10": 55.4, "r²SCAN": 52.9, "LDA": 58.5}, {"member": "ZrO2", "r²SCAN+rVV10": 54.3, "r²SCAN": 52.0, "PBEsol": 55.3, "LDA": 57.9}]}, {"quantity": "the polarisation that reverses across the cation planes, in μC/cm²", "methods_and_checks": ["DFT, from structures that the learned potential PET-MAD proposed. Each semilocal functional has its own relaxations, and any other method is a single point on those of r²SCAN+rVV10. The nearest checks against measurements follow, for r²SCAN+rVV10. The polarisation by the tetragonal route, against spontaneous ones inferred from Y-doped HfO2 films: 12% off on 3 values (mark 20%). This met our marks. That polarisation, against √3 times the remanent one of (111) HfO2 films with Ce, Y or Zr: 2.1 times as large on 5 values (mark 20%); the changes are 46% off; 2 of 2 go the right way. This missed our marks. A remanent value counts only the part of a film that is polar and switches."], "members": [{"member": "Hf0.5Zr0.5O2", "r²SCAN+rVV10": 67.3, "r²SCAN": 68.9, "PBEsol": 66.9, "LDA": 66.4}, {"member": "HfO2", "r²SCAN+rVV10": 67.6, "r²SCAN": 69.4, "PBEsol": 67.5, "LDA": 66.9}, {"member": "ZrO2", "r²SCAN+rVV10": 67.0, "r²SCAN": 68.7, "PBEsol": 66.6, "LDA": 66.0}], "agreement": {"margin": 0.3, "all methods": {"on_each_member's_sign": {"agree": 3, "disagree": 0}, "on_each_pair's_order": {"agree": 1, "disagree": 0, "too_close_to_tell": 2}}, "r²SCAN against r²SCAN+rVV10": {"on_each_member's_sign": {"agree": 3, "disagree": 0}, "on_each_pair's_order": {"agree": 1, "disagree": 0, "too_close_to_tell": 2}, "mean_difference": 1.7, "mean_absolute_difference_as_percent_of_the_mean_size": 2.5, "mean_absolute_difference_in_changes_between_members_as_percent_of_their_mean_size": 33.3}, "PBEsol against r²SCAN+rVV10": {"on_each_member's_sign": {"agree": 3, "disagree": 0}, "on_each_pair's_order": {"agree": 1, "disagree": 0, "too_close_to_tell": 2}, "mean_difference": -0.3, "mean_absolute_difference_as_percent_of_the_mean_size": 0.4, "mean_absolute_difference_in_changes_between_members_as_percent_of_their_mean_size": 50.0}, "LDA against r²SCAN+rVV10": {"on_each_member's_sign": {"agree": 3, "disagree": 0}, "on_each_pair's_order": {"agree": 1, "disagree": 0, "too_close_to_tell": 2}, "mean_difference": -0.867, "mean_absolute_difference_as_percent_of_the_mean_size": 1.3, "mean_absolute_difference_in_changes_between_members_as_percent_of_their_mean_size": 50.0}}}]}